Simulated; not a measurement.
{"formula": "Cd3Se2S", "space_group": "Cc", "property": "Seebeck coefficient against doping and temperature", "of": {"carriers": "electrons"}, "method": {"name": "Boltzmann equation at a constant relaxation time, on r²SCAN's bands with spin–orbit coupling and without rVV10", "program": "The DFT code and BoltzTraP2 26.3.1", "known_error": "In our only tests with gaps over 1 eV in r²SCAN, on three oxides and TiCoSb, whose gaps reach 2.2 eV, it fell short of all 14 measured coefficients, typically by a third."}, "notes": ["BoltzTraP2 interpolated the bands from 225 k-points that symmetry leaves distinct, and misses further points near the edges by about 1 meV.", "Each mass is that of one parabolic band with as many electrons and the same conductivity or Seebeck coefficient.", "The values without an axis are for grains of all orientations side by side. In so low a symmetry the axes are the conductivity's principal ones, which are found anew at each doping and temperature.", "While one sign of carrier conducts, the coefficient depends on how the relaxation time changes with energy, and not on its length. The second set of values has scattering in proportion to the density of states, which in doped crystals missed measurements by more, nearly always falling short, and sometimes had the wrong sign.", "The highest power factor is sought among the dopings of 10¹⁷ to 10²¹ per cm³ that give the coefficient the carriers' own sign, and leave the Fermi level within 0.5 eV of the gap.", "Doping only moves the Fermi level in the static crystal's bands, which is crude at 10²¹ per cm³. Phonon drag and polarons are left out, and whether the crystal can be so doped or so heated isn't calculated.", "The remaining notes are on the crystal's structure and ground state.", "The gap in r²SCAN+rVV10 is typically 20 to 30% too narrow, by our tests."], "caution": "Some of these results are doubtful; see the notes after them.", "structure": {"cell": {"a": 7.366, "b": 12.766, "c": 7.362, "beta": 109.42}, "sites": [["Cd", "4a", 0, 0.0779, 0], ["Cd", "4a", 0.0025, 0.2439, 0.5121], ["Cd", "4a", 0.0154, 0.4163, 0.0131], ["Se", "4a", 0.3802, 0.084, 0.1332], ["Se", "4a", 0.3814, 0.2524, 0.6327], ["S", "4a", 0.3809, 0.4185, 0.1338]], "relaxed_in": "r²SCAN+rVV10", "starting_structure": "a calculated one from the Alexandria database"}, "values": {"net_doping_per_cm3": [1e+18, 1e+19, 1e+20, 1e+21], "seebeck_coefficient_microvolt_per_K": {"300 K": [-223, -77, -22, null], "600 K": [-314, -139, -44, null], "900 K": [-371, -187, -66, null]}, "seebeck_coefficient_with_scattering_by_density_of_states_microvolt_per_K": {"300 K": [-172, -42, -5, null], "600 K": [-255, -88, -10, null], "900 K": [-307, -127, -18, null]}, "seebeck_coefficient_by_axis_microvolt_per_K": {"best conducting": {"300 K": [-223, -77, -22, null], "600 K": [-313, -139, -44, null], "900 K": [-371, -187, -66, null]}, "second": {"300 K": [-223, -77, -22, null], "600 K": [-314, -139, -44, null], "900 K": [-371, -187, -66, null]}, "third": {"300 K": [-223, -77, -22, null], "600 K": [-314, -140, -44, null], "900 K": [-371, -187, -66, null]}}, "conductivity_over_relaxation_time_1e18_per_ohm_m_s": {"300 K": [0.22, 2.0, 13, null], "600 K": [0.2, 1.9, 13, null], "900 K": [0.19, 1.8, 13, null]}, "conductivity_over_relaxation_time_by_axis_1e18_per_ohm_m_s": {"best conducting": {"300 K": [0.23, 2.0, 13, null], "600 K": [0.21, 1.9, 13, null], "900 K": [0.19, 1.8, 13, null]}, "second": {"300 K": [0.22, 2.0, 13, null], "600 K": [0.2, 1.9, 13, null], "900 K": [0.19, 1.8, 13, null]}, "third": {"300 K": [0.22, 2.0, 13, null], "600 K": [0.2, 1.9, 13, null], "900 K": [0.19, 1.8, 13, null]}}, "undoped_seebeck_coefficient_microvolt_per_K": {"600 K": -722, "900 K": -471}, "undoped_seebeck_coefficient_with_scattering_by_density_of_states_microvolt_per_K": {"600 K": -938, "900 K": -617}, "undoped_seebeck_coefficient_by_axis_microvolt_per_K": {"best conducting": {"600 K": -692, "900 K": -453}, "second": {"600 K": -732, "900 K": -474}, "third": {"600 K": -742, "900 K": -486}}, "undoped_conductivity_over_relaxation_time_1e18_per_ohm_m_s": {"600 K": 7.3e-05, "900 K": 0.0054}, "undoped_conductivity_over_relaxation_time_by_axis_1e18_per_ohm_m_s": {"best conducting": {"600 K": 7.4e-05, "900 K": 0.0055}, "second": {"600 K": 7.2e-05, "900 K": 0.0054}, "third": {"600 K": 7.2e-05, "900 K": 0.0053}}, "undoped_carriers_of_each_sign_per_cm3": {"600 K": 310000000000000.0, "900 K": 2.5e+16}, "fermi_level_above_the_conduction_band_bottom_eV": {"300 K": [0.01, 0.13, 0.49, null], "600 K": [-0.05, 0.11, 0.48, null], "900 K": [-0.14, 0.07, 0.46, null]}, "conductivity_mass_in_electron_masses": {"300 K": [0.13, 0.14, 0.21, null], "600 K": [0.14, 0.15, 0.22, null], "900 K": [0.15, 0.16, 0.22, null]}, "seebeck_mass_in_electron_masses": {"300 K": [0.12, 0.12, 0.16, null], "600 K": [0.12, 0.13, 0.16, null], "900 K": [0.13, 0.13, 0.16, null]}, "highest_power_factor_over_relaxation_time_1e10_W_per_m_K2_s": {"300 K": 1.3, "600 K": 3.7, "900 K": 6.6}, "doping_at_that_power_factor_per_cm3": {"300 K": 3e+18, "600 K": 1e+19, "900 K": 2e+19}, "seebeck_coefficient_at_that_power_factor_microvolt_per_K": {"300 K": -137, "600 K": -135, "900 K": -134}, "gap_of_these_bands_eV": 1.13}, "ground_state": {"method": "r²SCAN+rVV10", "program": "dft", "energy_above_hull_meV_per_atom": 3, "magnetic_order": "none"}, "notes_on_the_results": {"notes": ["The bands have a gap of 1.13 eV, against a gap of 1.21 eV without spin–orbit coupling.", "Within 0.3 eV of their bottom, the conduction bands have minima at Γ (one valley).", "The undoped values hang on the gap, and the coefficient above all on the assumption that electrons and holes have the same relaxation time. At 600 and 900 K they hold only for a perfect crystal, since a real one's defects can outnumber so few carriers. At 600 K the coefficient can be tens of μV/K off, since the sums count no state over 18 kT from the Fermi level. At 300 K the gap is too wide for the sums to give them.", "A null Seebeck coefficient at one doping is where the Fermi level would lie over 0.5 eV beyond the gap, which wasn't calculated."]}, "run_times": {"this_property": ["r²SCAN single point, 2 runs (12 atoms): 14 s (3×3×3 k-mesh) and 37 s (5×5×5 k-mesh) on 4 vCPUs (AMD EPYC).", "r²SCAN single point with band energies (12 atoms, 3×3×3 k-mesh, bands at 78 k-points): 16 s on 16 vCPUs (AMD EPYC).", "r²SCAN single point with band energies (12 atoms, 3×3×3 k-mesh, bands at 11 k-points): 18 s on 4 vCPUs (AMD EPYC).", "r²SCAN+SOC single point with band energies, 4 runs (12 atoms, 3×3×3 k-mesh): from 30 s (bands at 5 k-points) to 2.2 min (bands at 130 k-points) on 16 vCPUs (Intel Xeon), summing to 5.3 min.", "BoltzTraP2, band interpolation and Boltzmann transport (12 atoms, 14 bands, 225 irreducible k-points): 13 s on 4 vCPUs (AMD EPYC).", "BoltzTraP2, band interpolation and search for valleys (12 atoms, 14 bands, 225 irreducible k-points): 10 s on 4 vCPUs (AMD EPYC).", "Together these used 95 vCPU-minutes."]}}